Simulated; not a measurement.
{"formula": "Ca2PtGaO6", "space_group": "P2_1/c", "property": "phonon spectrum", "method": {"name": "harmonic phonons by finite displacements in r²SCAN", "program": "The DFT code for the forces and phonopy 4.13 for the interpolation, with our own scripts for the force constants and sums", "known_error": "In our tests on crystals that r²SCAN makes metals without moments, the entropy at 298 K was typically 2% from the measured one and at worst 13% too low (13 crystals), the highest optical frequency at Γ, without any longitudinal shift, typically 4% and at worst 14% (14), and the zone's boundary wasn't tested."}, "notes": ["The force constants are from frozen waves at 8 distinct wavevectors, on a superlattice that is at least 10 Å across.", "The electrons are smeared by 0.15 eV, which weakens any anomaly that comes from the Fermi surface.", "The sums over the modes are given whether or not the crystal survives to each temperature, and leave out anharmonicity, thermal expansion and the electrons' part.", "The k-points can move a metal's low modes far: in our tests a denser mesh raised one by half in one metal, and made a large imaginary one real in another.", "An instability that the Fermi surface causes between the calculated wavevectors could be missed, as could a weak one to a uniform strain.", "The Debye temperature is that of a Debye spectrum with the same mean frequency, and can lie far from the usual one, which rests on the sound waves.", "The dispersion's lines are in the reciprocal axes of the conventional cell, and run from Γ up to the wave that doubles the primitive cell. A point with * is interpolated, which is least sure for the lowest branches, and can make a real mode imaginary.", "Wavevectors q are in the reciprocal axes of the conventional cell.", "The values leave out spin–orbit coupling."], "caution": "Some of these results are doubtful; see the notes after them.", "values": {"has_imaginary_modes": false, "highest_frequency_cm-1": 716, "optical_frequencies_at_gamma_cm-1": [105, 119, 146, 157, 160, 173, 175, 178, 182, 192, 193, 205, 207, 214, 214, 221, 225, 236, 240, 243, 252, 261, 271, 280, 285, 289, 294, 298, 316, 316, 351, 356, 368, 368, 370, 411, 424, 426, 430, 437, 438, 448, 453, 455, 461, 547, 553, 555, 563, 584, 587, 609, 609, 620, 623, 703, 711], "frequencies_at_zone_boundary_cm-1": {"q = (0, 0, 1/2)": [71, 71, 80, 80, 133, 133, 153, 153, 173, 173, 189, 189, 192, 192, 197, 197, 204, 204, 218, 218, 222, 222, 256, 256, 275, 275, 280, 280, 293, 293, 297, 297, 332, 332, 364, 364, 376, 376, 413, 413, 429, 429, 446, 446, 449, 449, 451, 451, 547, 547, 552, 552, 585, 585, 605, 605, 634, 634, 711, 711], "q = (1/2, 0, 0)": [93, 102, 110, 111, 120, 126, 133, 145, 148, 152, 158, 162, 205, 207, 209, 212, 213, 217, 218, 223, 234, 238, 241, 247, 253, 263, 273, 278, 280, 295, 306, 318, 318, 328, 362, 368, 375, 386, 406, 414, 420, 428, 430, 434, 438, 440, 462, 470, 532, 541, 548, 551, 594, 599, 615, 619, 628, 631, 715, 716], "q = (1/2, 0, 1/2)": [93, 93, 99, 99, 132, 132, 141, 141, 154, 154, 172, 172, 181, 181, 198, 198, 216, 216, 231, 231, 241, 241, 248, 248, 261, 261, 271, 271, 289, 289, 300, 300, 352, 352, 356, 356, 378, 378, 409, 409, 411, 411, 446, 446, 453, 453, 462, 462, 537, 537, 556, 556, 599, 599, 611, 611, 625, 625, 713, 713], "q = (0, 1/2, 0)": [94, 94, 107, 107, 129, 129, 142, 142, 160, 160, 172, 172, 179, 179, 195, 195, 201, 201, 229, 229, 242, 242, 255, 255, 263, 263, 276, 276, 281, 281, 313, 313, 335, 335, 366, 366, 389, 389, 417, 417, 424, 424, 433, 433, 442, 442, 463, 463, 537, 537, 556, 556, 600, 600, 601, 601, 626, 626, 713, 713], "q = (1/2, 1/2, 1/2)": [95, 95, 113, 113, 146, 146, 149, 149, 150, 150, 161, 161, 169, 169, 191, 191, 191, 191, 212, 212, 234, 234, 239, 239, 261, 261, 286, 286, 314, 314, 321, 321, 342, 342, 370, 370, 382, 382, 396, 396, 424, 424, 450, 450, 458, 458, 458, 458, 548, 548, 560, 560, 589, 589, 611, 611, 620, 620, 703, 703], "q = (0, 1/2, 1/2)": [97, 97, 113, 113, 114, 114, 135, 135, 149, 149, 164, 164, 210, 210, 211, 211, 214, 214, 228, 228, 241, 241, 242, 242, 248, 248, 275, 275, 282, 282, 325, 325, 326, 326, 371, 371, 380, 380, 418, 418, 421, 421, 428, 428, 442, 442, 459, 459, 537, 537, 546, 546, 599, 599, 609, 609, 630, 630, 716, 716], "q = (1/2, 1/2, 0)": [110, 110, 117, 117, 125, 125, 136, 136, 143, 143, 156, 156, 172, 172, 180, 180, 220, 220, 226, 226, 237, 237, 249, 249, 257, 257, 271, 271, 314, 314, 325, 325, 336, 336, 355, 355, 386, 386, 399, 399, 434, 434, 442, 442, 446, 446, 465, 465, 548, 548, 552, 552, 588, 588, 608, 608, 632, 632, 705, 705]}, "dispersion_cm-1": {"(ζ, 0, 0)": {"ζ = 0": [0, 0, 0, 105, 119, 146, 157, 160, 173, 175, 178, 182, 192, 193, 205, 207, 214, 214, 221, 225, 236, 240, 243, 252, 261, 271, 280, 285, 289, 294, 298, 316, 317, 351, 356, 368, 368, 370, 411, 423, 426, 430, 437, 438, 448, 453, 455, 461, 547, 553, 555, 563, 584, 587, 609, 609, 620, 623, 703, 711], "ζ = 1/4*": [59, 67, 102, 112, 123, 133, 136, 146, 158, 166, 174, 179, 187, 193, 200, 203, 214, 215, 226, 232, 234, 235, 247, 249, 265, 270, 270, 281, 283, 295, 297, 310, 322, 346, 362, 364, 374, 377, 409, 414, 423, 423, 437, 443, 444, 451, 457, 468, 541, 544, 549, 555, 589, 595, 612, 615, 624, 627, 710, 713], "ζ = 1/2": [93, 102, 110, 111, 120, 126, 133, 145, 148, 152, 158, 162, 205, 207, 209, 212, 213, 217, 218, 223, 234, 238, 241, 247, 253, 263, 273, 278, 280, 295, 306, 318, 318, 328, 362, 368, 375, 386, 406, 414, 420, 428, 430, 434, 438, 440, 462, 470, 532, 541, 548, 551, 594, 599, 615, 619, 628, 631, 715, 716]}, "(0, ζ, 0)": {"ζ = 0": [0, 0, 0, 105, 119, 146, 157, 160, 173, 175, 178, 182, 192, 193, 205, 207, 214, 214, 221, 225, 236, 240, 243, 252, 261, 271, 280, 285, 289, 294, 298, 316, 317, 351, 356, 368, 368, 370, 411, 423, 426, 430, 437, 438, 448, 453, 455, 461, 547, 553, 555, 563, 584, 587, 609, 609, 620, 623, 703, 711], "ζ = 1/4*": [48, 58, 93, 113, 121, 137, 144, 145, 158, 176, 180, 180, 183, 188, 196, 200, 209, 214, 220, 234, 235, 239, 245, 252, 268, 269, 280, 281, 285, 293, 300, 310, 326, 346, 357, 368, 376, 386, 412, 422, 423, 426, 435, 438, 444, 446, 462, 462, 539, 544, 554, 560, 593, 595, 606, 606, 622, 623, 707, 713], "ζ = 1/2": [94, 94, 107, 107, 129, 129, 142, 142, 160, 160, 172, 172, 179, 179, 195, 195, 201, 201, 229, 229, 242, 242, 255, 255, 263, 263, 276, 276, 281, 281, 313, 313, 335, 335, 366, 366, 389, 389, 417, 417, 424, 424, 433, 433, 442, 442, 463, 463, 537, 537, 556, 556, 600, 600, 601, 601, 626, 626, 713, 713]}, "(0, 0, ζ)": {"ζ = 0": [0, 0, 0, 105, 119, 146, 157, 160, 173, 175, 178, 182, 192, 193, 205, 207, 214, 214, 221, 225, 236, 240, 243, 252, 261, 271, 280, 285, 289, 294, 298, 316, 317, 351, 356, 368, 368, 370, 411, 423, 426, 430, 437, 438, 448, 453, 455, 461, 547, 553, 555, 563, 584, 587, 609, 609, 620, 623, 703, 711], "ζ = 1/4*": [37, 42, 71, 96, 108, 150, 157, 161, 168, 176, 182, 186, 192, 198, 201, 202, 204, 205, 219, 222, 230, 233, 245, 264, 266, 273, 275, 282, 292, 293, 300, 307, 319, 346, 358, 368, 371, 373, 410, 423, 426, 429, 438, 443, 449, 452, 453, 459, 547, 549, 553, 557, 584, 586, 608, 608, 627, 628, 706, 712], "ζ = 1/2": [71, 71, 80, 80, 133, 133, 153, 153, 173, 173, 189, 189, 192, 192, 197, 197, 204, 204, 218, 218, 222, 222, 256, 256, 275, 275, 280, 280, 293, 293, 297, 297, 332, 332, 364, 364, 376, 376, 413, 413, 429, 429, 446, 446, 449, 449, 451, 451, 547, 547, 552, 552, 585, 585, 605, 605, 634, 634, 711, 711]}}, "density_of_states": {"bin_width_cm-1": 40, "percent_of_modes": [0, 1, 5, 9, 10, 10, 10, 7, 4, 6, 8, 8, 0, 7, 3, 7, 0, 3]}, "mean_frequency_cm-1": 338, "mean_frequency_by_element_cm-1": {"Ca": 216, "Pt": 201, "Ga": 213, "O": 422}, "debye_temperature_of_the_mean_frequency_K": 648, "widest_gap_cm-1": 69, "branch_groups": [{"branches": 48, "range_cm-1": [0, 472], "kinetic_energy_percent": {"O": 51, "Ca": 25, "Ga": 12, "Pt": 12}}, {"branches": 4, "range_cm-1": [532, 563], "kinetic_energy_percent": {"O": 95}}, {"branches": 6, "range_cm-1": [583, 634], "kinetic_energy_percent": {"O": 96}}, {"branches": 2, "range_cm-1": [703, 716], "kinetic_energy_percent": {"O": 97}}], "zero_point_energy_meV_per_atom": 62.8, "vibrational_free_energy_meV_per_atom": {"50 K": 63, "100 K": 61, "200 K": 53, "298 K": 37, "600 K": -50, "1000 K": -220}, "vibrational_entropy_J_per_K_mol_atoms": {"50 K": 0.8, "100 K": 4.1, "200 K": 12.3, "298 K": 19.4, "600 K": 34.6, "1000 K": 46.8}, "isochoric_heat_capacity_J_per_K_mol_atoms": {"50 K": 2.3, "100 K": 7.8, "200 K": 15.7, "298 K": 19.6, "600 K": 23.4, "1000 K": 24.3}, "isochoric_specific_heat_at_298_K_J_per_g_K": 0.445, "mean_on_site_force_constant_N_per_m": {"Ca": 125, "Pt": 693, "Ga": 209, "O": 191}, "rms_displacement_along_one_axis_at_298_K_Å": {"Ca": 0.08, "Pt": 0.051, "Ga": 0.063, "O": 0.079}, "rms_displacement_along_one_axis_at_0_K_Å": {"Ca": 0.047, "Pt": 0.025, "Ga": 0.036, "O": 0.055}, "rms_displacement_by_axis_at_298_K_Å": {"Ca": {"a": 0.08, "b": 0.077, "c": 0.081}, "Pt": {"a": 0.051, "b": 0.051, "c": 0.05}, "Ga": {"a": 0.064, "b": 0.064, "c": 0.063}, "O": {"a": 0.077, "b": 0.079, "c": 0.078}}}, "structure": {"cell": {"a": 5.36, "b": 5.5, "c": 9.304, "beta": 125.08}, "sites": [["Ca", "4e", 0.2364, 0.056, 0.75], ["Pt", "2a", 0, 0, 0], ["Ga", "2d", 0.5, 0, 0.5], ["O", "4e", 0.1525, 0.2015, 0.4531], ["O", "4e", 0.2526, 0.7041, 0.4517], ["O", "4e", 0.3439, 0.025, 0.2515]], "relaxed_in": "r²SCAN", "starting_structure": "a calculated one from the Alexandria database"}, "ground_state": {"method": "r²SCAN", "program": "dft", "energy_above_hull_meV_per_atom": 49, "magnetic_order": "none"}, "notes_on_the_results": {"notes": ["The zone's boundary is listed only where a wave doubles the cell. The softest mode there has 46% of its kinetic energy on Pt, 21% on O, 17% on Ca and 16% on Ga, and moves the atoms mostly along a.", "It's calculated as a metal, without LO–TO splitting, so if the real crystal has a gap, the top of each band of modes may be too low."]}, "run_times": {"this_property": ["r²SCAN single point, 145 runs: from 8 s (20 atoms, 192 k-points) to 2.0 min (40 atoms, 96 k-points) on 16 vCPUs, summing to 85 min.", "phonopy, phonon spectrum and thermal properties from given force constants (20 atoms): 3 s on 4 vCPUs (AMD EPYC).", "phonopy, phonon density of states from given force constants (20 atoms): 2 s on 4 vCPUs (AMD EPYC).", "phonopy, phonon dispersion from given force constants (20 atoms): 2 s on 4 vCPUs (AMD EPYC).", "Together these used 23 vCPU-hours."]}}